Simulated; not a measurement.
{"formula": "Fe4Te3Se", "space_group": "Imm2", "property": "relaxed structure and formation energy", "method": {"name": "r²SCAN+rVV10", "program": "dft", "known_error": "On layered crystals in our tests, it missed measured formation enthalpies by 0.08 eV per atom and volumes by 1.9% on average. Its competing phases and elements may have used any of our builds. Put on one zero, their energies agreed within 0.13 meV per atom in nine of ten, but about one magnetic run in fifty ended in another state."}, "notes": ["A learned potential took the relaxation's first steps, and DFT finished it. No distortion of lower symmetry was looked for, except any that an order of spins or orbitals brings, so the crystal may be unstable against one.", "The values with spin–orbit coupling rest on a further run, with no atom moved and the spins started along c. All the others leave it out.", "The hull is built from a list of measured and predicted phases of these elements, in the same method. Most of those were relaxed by a learned potential and then loosely by DFT, which in a few left the potential's cell as it was.", "In our tests the cohesive energies of 22 transition metals missed by 0.4 eV per atom on average, and a compound carries its elements' errors in proportion.", "A label such as Te1 counts that element's sites, in the structure's order.", "In square sheets of Fe in tetrahedra, r²SCAN gives moments that are too large, and often a gap. Real crystals with such sheets are mostly metals, with smaller moments or, as in FeSe and LiFeAs, no magnetic order.", "r²SCAN+rVV10 can give a metal moments that are too large, or that the real one lacks, and can choose the wrong order."], "caution": "Some of these results are doubtful; see the notes after them.", "values": {"formation_energy_eV_per_atom": -0.176, "energy_above_hull_meV_per_atom": 0, "cohesive_energy_eV_per_atom": 3.91, "band_gap_eV": 0.0, "states_at_fermi_level_per_eV_per_atom": 0.11, "unenhanced_sommerfeld_coefficient_mJ_per_K2_per_mol_of_atoms": 0.25, "density_g_per_cm3": 5.95, "volume_Å3_per_atom": 23.91, "magnetic_order": "antiferromagnetic", "kind_of_order_is_decided_in_this_method": true, "net_moment_μB_per_formula_unit": 0.0, "formation_energy_with_spin_orbit_eV_per_atom": -0.17, "band_gap_with_spin_orbit_eV": 0.0, "states_at_fermi_level_with_spin_orbit_per_eV_per_atom": 0.13, "dimensions_of_bonding": 2, "is_polar": true, "nearest_neighbours_Å": {"Fe–Se": 2.43, "Fe–Te": 2.61}, "neighbours": {"Fe": "1 Se at 2.43 Å, 4 Fe (2 at 2.55 to 2.57 and 2 at 2.93 to 2.97 Å) and 3 Te (1 at 2.61, 1 at 2.65 and 1 at 2.66 Å) [FeSeTe₃ tetrahedron, angles 95 to 121°]", "Te1": "4 Fe at 2.66 Å", "Te2": "4 Fe at 2.65 Å", "Te3": "4 Fe at 2.61 Å", "Se": "4 Fe at 2.43 Å"}, "lowest_mixture_of_other_formulas": [{"formula": "FeTe", "space_group": "Cmme", "share_of_atoms": 0.75, "formation_energy_eV_per_atom": -0.103, "structure_is_from": "the Materials Project"}, {"formula": "FeSe", "space_group": "P4/nmm", "share_of_atoms": 0.25, "formation_energy_eV_per_atom": -0.382, "structure_is_from": "the Materials Project"}], "energy_above_that_mixture_meV_per_atom": -3}, "structure": {"cell": {"a": 5.498, "b": 5.521, "c": 12.603}, "sites": [["Fe", "8e", 0.2334, 0.2309, 0], ["Te", "2a", 0, 0, 0.1545], ["Te", "2a", 0, 0, 0.6295], ["Te", "2b", 0, 0.5, 0.8635], ["Se", "2b", 0, 0.5, 0.3841]], "relaxed_in": "r²SCAN+rVV10", "before_relaxation": {"source": "a calculated one from the Materials Project", "space_group": "I4mm", "cell": {"a": 5.138, "c": 12.96}, "sites": [["Fe", "8c", 0.2479, 0.2479, 0], ["Te", "2a", 0, 0, 0.359], ["Te", "4b", 0, 0.5, 0.1427], ["Se", "2a", 0, 0, 0.8748]]}}, "notes_on_the_results": {"notes": ["The states at the Fermi level are averaged over about 0.1 eV. Its bands overlap so little that this average may be what gives it most of them, so they and the Sommerfeld coefficient are only rough.", "The crystal's relaxation began in space group I4mm with 8 atoms in the primitive cell, and didn't keep that symmetry.", "Through its 3 Te and 1 Se, Fe shares edges with 4 Fe, and corners with 4 Fe (Fe–Te/Se–Fe 86 to 106°).", "The strongest bonds, judged by their lengths, form layers, and the shortest contact between those is Te–Te at 3.81 Å.", "The formation energy is relative to ferromagnetic bcc Fe, trigonal Te and trigonal Se.", "Another structure of this formula, one from the Materials Project in space group P1, is level with the crystal, and has nearly the same volume.", "It has no gap, as the valence and conduction bands overlap, by at least 0.07 eV.", "With spin–orbit coupling it has no gap, as the valence and conduction bands overlap by at least 0.08 eV. Without it there is none, as they overlap by at least 0.07 eV. The two overlaps come from different k-points, so a change in them needn't all be the coupling's."]}, "run_times": {"relaxation_and_ground_state": ["The learned potential PET-OMat, first guess at the structure, which DFT may not use (8 atoms): 9 s on 4 vCPUs (Intel Xeon).", "r²SCAN+rVV10 single point, 5 runs: from 8 s (8 atoms, 256 k-points, light settings) to 46 s (16 atoms, 3×3×3 k-mesh, spin-polarised) on 4 vCPUs (Intel Xeon), summing to 1.9 min.", "r²SCAN+rVV10 single point, 16 runs (spin-polarised, light settings): from 12 s (8 atoms, 256 k-points) to 35 s (16 atoms, 128 k-points) on 16 vCPUs (Intel Xeon), summing to 5.4 min.", "r²SCAN+rVV10 relaxation, 28 runs: from 10 s (8 atoms, 96 k-points, spin-polarised, 2 steps) to 3.8 min (16 atoms, 5×5×5 k-mesh, spin-polarised, 11 steps) on 16 vCPUs, summing to 27 min.", "r²SCAN+rVV10 single point, 4 runs (spin-polarised, light settings): from 23 s (16 atoms, 128 k-points) to 35 s (8 atoms, 256 k-points) on 16 vCPUs, summing to 1.9 min.", "r²SCAN+rVV10 single point, 2 runs (8 atoms, spin-polarised, light settings): 58 s (245 k-points) and 74 s (256 k-points) on 4 vCPUs (Intel Xeon).", "r²SCAN+rVV10 single point with band energies, 2 runs (16 atoms, 256 k-points, spin-polarised): 44 s (bands at 10 k-points) and 2.5 min (bands at 168 k-points) on 16 vCPUs (Intel Xeon).", "r²SCAN+rVV10 single point with density of states (16 atoms, 48 k-points, 384-point k-mesh for the density of states, spin-polarised): 1.8 min on 16 vCPUs (Intel Xeon).", "r²SCAN+rVV10+SOC single point with density of states (16 atoms, 48 k-points, 384-point k-mesh for the density of states): 2.4 min on 16 vCPUs (Intel Xeon).", "r²SCAN+rVV10+SOC single point with band energies (16 atoms, 48 k-points, bands at 11 k-points): 48 s on 16 vCPUs (Intel Xeon).", "Together these used 12 vCPU-hours."]}}